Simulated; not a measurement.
{"material": "amorphous W₈₀Ni₂₀", "nominal_atomic_percent": {"Ni": 20.0, "W": 80.0}, "how_its_cells_were_made": "The learned potential PET-MAD-S 1.6 cooled 6 melts of about 100 atoms (starting temperature 2800 to 3200 K) at 22 to 25 K/ps, with its pressure corrected to DFT's, to 45% of their starting temperature, and then to 300 K in a few ps. VASP, in r²SCAN at one k-point, without spin, then relaxed each glass's atoms and volume at 0 K. So fast a quench leaves more disorder than a real glass has, and the composition may really crystallise or unmix.", "cell": "Number 1 of 6. One cell's values scatter about the glass's.", "atoms_in_the_cell": {"Ni": 20, "W": 80}, "structure": {"method": "A learned potential's quench, relaxed in r²SCAN by VASP.", "cubic_cell_side_angstrom": 11.498, "positions_angstrom": {"Ni": [[3.74, 7.54, 7.58], [9.99, 4.53, 4.22], [9.6, 2.9, 6.05], [2.84, 9.8, 4.68], [8.59, 10.15, 7.79], [9.31, 6.84, 4.75], [3.33, 11.24, 10.63], [10.59, 8.75, 5.33], [8.77, 7.62, 7.11], [11.13, 7.77, 7.64], [6.44, 7.75, 1.55], [4.34, 0.2, 5.44], [9.07, 4.45, 10.78], [2.23, 4.7, 0.83], [8.29, 1.12, 2.36], [11.46, 1.4, 6.51], [6.27, 4.29, 7.6], [2.62, 4.55, 4.98], [2.14, 10.08, 8.86], [4.31, 8.95, 9.71]], "W": [[0.92, 2.26, 1.43], [4.55, 2.49, 6.41], [9.01, 8.54, 9.6], [4.07, 9.86, 7.26], [3.43, 3.64, 2.81], [7.93, 5.06, 5.78], [0.78, 0.73, 8.87], [6.89, 10.83, 9.8], [1.4, 5.79, 7.27], [9.43, 6.93, 0.17], [7.18, 2.33, 6.17], [6.56, 7.23, 4.11], [8.23, 10.16, 0.64], [1.17, 11.17, 2.49], [8.89, 8.14, 2.72], [3.42, 1.38, 1.34], [0.91, 6.9, 0.28], [2.31, 6.47, 2.66], [2.17, 2.87, 7.39], [10.79, 1.84, 3.72], [5.15, 6.23, 9.31], [10.27, 0.58, 1.21], [0.13, 9.09, 9.91], [6.7, 3.81, 10.15], [6.17, 0.47, 1.4], [11.48, 4.44, 11.47], [3.97, 0.68, 8.46], [5.14, 2.03, 3.75], [0.4, 3.65, 5.59], [6.79, 9.74, 2.88], [10.69, 6.35, 2.45], [9.3, 1.17, 8.14], [5.0, 5.82, 2.44], [3.9, 6.92, 0.14], [10.25, 5.47, 6.82], [2.15, 7.55, 9.42], [9.26, 0.21, 5.68], [5.39, 9.37, 5.16], [5.56, 4.52, 4.74], [10.81, 9.26, 0.95], [10.87, 6.14, 9.49], [9.62, 3.45, 1.7], [2.14, 1.78, 4.36], [8.08, 9.21, 5.39], [6.9, 0.27, 4.42], [5.12, 1.55, 10.85], [0.75, 4.29, 3.0], [6.65, 8.09, 10.68], [7.96, 5.51, 2.77], [5.02, 9.82, 0.51], [6.56, 1.81, 8.62], [9.73, 10.58, 3.33], [1.02, 11.4, 11.37], [6.39, 8.73, 8.1], [1.56, 8.62, 6.44], [11.07, 10.32, 7.46], [4.16, 8.42, 2.73], [6.02, 6.7, 6.62], [10.64, 2.11, 10.62], [0.52, 6.44, 4.84], [7.89, 6.12, 9.01], [8.05, 2.95, 3.87], [9.83, 11.02, 10.16], [0.91, 8.62, 3.3], [8.74, 3.74, 8.41], [6.34, 3.25, 1.69], [6.51, 11.25, 7.04], [6.83, 5.65, 0.32], [4.24, 11.06, 3.06], [2.38, 9.12, 0.48], [2.13, 2.46, 10.48], [8.07, 1.64, 11.2], [3.56, 7.01, 5.0], [2.17, 0.14, 6.64], [2.19, 5.0, 9.76], [4.31, 3.36, 8.99], [4.43, 4.18, 0.06], [0.41, 10.87, 4.93], [3.88, 5.09, 7.06], [11.44, 3.47, 8.5]]}}, "density": {"method": "The volume that VASP's r²SCAN gave after the learned potential's quench.", "known_error": "Against 31 measured amorphous metals it was 3% high on average, and its root-mean-square error in a change was 9%.", "g_per_cm3": 17.3}, "resistivity": {"method": "Calculated by the Kubo–Greenwood formula, in r²SCAN without spin, by our plane-wave PAW DFT code, at 500 eV on a shifted 3×3×3 mesh. The formula's delta function is broadened to a half-width of 0.1 eV at 1/e of its height. The conductivity is averaged over the axes. The structure is VASP's relaxed one, with no thermal motion, so the temperature enters only by the Fermi function. Spin–orbit coupling, localisation beyond the cell, and a real sample's impurities, voids and surfaces are left out.", "known_error": "It narrowly missed our bar on 93 measured amorphous metals with under 40% of Mn, Fe and Co. It was about 10% low on average, and the root-mean-square error of the logarithm was 26% (32% among films), against 53% for one constant. By a split made afterwards, the 71 that are based on transition metals give 21% against 28%, with 83% of clearly different pairs in the right order, where our bar is 85%. All ten that measure over 300 µΩ cm came out at 0.4 to 0.7 of that. Only one of the 93 held nitrogen, and none was a boride or phosphide of an early transition metal.", "cautions": ["Some of these results are doubtful; see the notes after them."], "at_300_k_microohm_cm": 143.0, "at_other_broadenings_microohm_cm": {"0.05 eV": 143.0, "0.2 eV": 141.0, "0.4 eV": 131.0}, "notes_on_the_results": {"cautions": ["In this cell, the program found no broadening at which the conductivity is level at 300 K.", "Among the checked alloys that were calculated at 100 to 200 µΩ cm, one constant did as well as this method (22%), so a small difference from another such alloy may not be real."]}}, "density_of_states": {"method": "Our sums over the same levels, in r²SCAN without spin, by our plane-wave PAW DFT code, each broadened by exp(−x²/s²) with s = 0.15 eV, and counting both spins.", "known_error": "It wasn't checked against measurements. A measured Sommerfeld coefficient is larger than the bare one, by the electrons' coupling to vibrations and spins.", "at_the_fermi_level_per_ev_and_atom": 0.75}, "run_times": ["r²SCAN ground state and Kubo–Greenwood sums in our DFT code (100 atoms): 327 s on 16 vCPUs (AMD EPYC)."]}